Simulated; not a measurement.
{"formula": "Na3Ho3SnS8", "space_group": "R-3m", "property": "band gap", "method": {"name": "HSE06, without phonons or spin–orbit coupling, but for the values that name the coupling", "program": "our DFT code", "known_error": "In our tests on six semiconductors with 4f electrons in the core, HSE06's gap was narrower than the measured one, mostly an edge of absorption, by 0.35 eV on average and by up to 0.6."}, "notes": ["Real 4f levels can lie within the gap, and absorb light below it.", "The remaining notes are on the crystal's structure and ground state.", "Ho is calculated as trivalent, with its 4f electrons held in the core, so their moment and levels are left out. Its PAW file is pslibrary's, regenerated with an added f projector that was set by agreement with VASP.", "The ground state's values with spin–orbit coupling are our DFT code's without it, plus the changes that VASP finds in r²SCAN, since our DFT code can't add it with our PAW files that hold 4f electrons in the core."], "structure": {"cell": {"a": 7.809, "c": 20.034}, "sites": [["Na", "9d", 0.5, 0, 0.5], ["Ho", "9e", 0.5, 0, 0], ["Sn", "3a", 0, 0, 0], ["S", "6c", 0, 0, 0.2584], ["S", "18h", 0.1585, 0.8415, 0.0734]], "relaxed_in": "r²SCAN", "starting_structure": "a calculated one from the Alexandria database"}, "values": {"band_gap_eV": 1.7, "gap_type": "direct", "valence_top_at": "Γ", "conduction_bottom_at": "Γ", "least_direct_gap_eV": 1.7, "band_gap_with_spin_orbit_eV": 1.64, "least_direct_gap_with_spin_orbit_eV": 1.64}, "ground_state": {"method": "r²SCAN", "program": "our DFT code", "energy_above_hull_meV_per_atom": 20, "band_gap_eV": 1.16, "band_gap_with_spin_orbit_eV": 1.1, "magnetic_order_without_4f_moments": "none"}, "notes_on_the_results": {"notes": ["The gap with spin–orbit coupling is HSE06's, less the 0.06 eV that the coupling takes from the gap in VASP's r²SCAN on this structure. That is only an estimate. The least direct gap with it is estimated in the same way. The coupling can't be added in our DFT code, since our PAW files with 4f electrons in the core are only scalar-relativistic."]}, "run_times": {"this_property": ["Our DFT code, HSE06 single point with band energies (15 atoms, 50 k-points, bands at 2 k-points): 76 s on 16 vCPUs (AMD EPYC)."]}}